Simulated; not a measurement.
{"series": "Grain boundaries in Co (hcp): twins by 180° about the boundary's normal", "what_changes": "the plane", "about": "These values are gathered from the members' own records, and the series may have further members that aren't given here. A pair of members is compared in the methods that have both. The methods disagree on it if two put it in opposite orders, each by more than any stated margin, and it's otherwise too close to tell if one is within that margin. Signs are counted likewise. A percentage is null where the mean size is within the margin. Agreement between methods doesn't show that they're right.", "quantities": [{"quantity": "the boundary's energy, in J/m²"}, {"quantity": "the work of separation, in J/m²"}, {"quantity": "the excess volume, in Å³/Å²", "methods_and_checks": ["DFT at 0 K in the DFT code, on the lowest form that a search with potentials found, but for any that was set aside. The parted faces keep the boundary's repeat, with no larger reconstruction, and may keep part of the boundary. This sort missed its lab check, of clean boundaries in metals. The median of three of our higher-energy boundaries stood for a polycrystal. The energies were measured hot, and ours are at 0 K. Works of separation are unchecked."], "members": [{"member": "(10-11)[1-210] symmetric tilt boundary"}, {"member": "(10-12)[1-210] symmetric tilt boundary"}, {"member": "(11-21)[1-100] symmetric tilt boundary"}, {"member": "(10-13)[1-210] symmetric tilt boundary"}, {"member": "(11-22)[1-100] symmetric tilt boundary"}, {"member": "(20-21)[1-210] symmetric tilt boundary"}, {"member": "(10-14)[1-210] symmetric tilt boundary"}, {"member": "(11-23)[1-100] symmetric tilt boundary"}, {"member": "(20-23)[1-210] symmetric tilt boundary"}, {"member": "Σ7 (21-30)[0001] symmetric tilt boundary"}, {"member": "(21-31) twin boundary"}, {"member": "(11-24)[1-100] symmetric tilt boundary"}, {"member": "(21-32) twin boundary"}, {"member": "(30-31)[1-210] symmetric tilt boundary"}, {"member": "(21-33) twin boundary"}, {"member": "(30-32)[1-210] symmetric tilt boundary"}, {"member": "(21-34) twin boundary"}, {"member": "(22-41)[1-100] symmetric tilt boundary"}, {"member": "Σ13 (31-40)[0001] symmetric tilt boundary"}, {"member": "(31-41) twin boundary"}, {"member": "(30-34)[1-210] symmetric tilt boundary"}, {"member": "(31-42) twin boundary"}, {"member": "(22-43)[1-100] symmetric tilt boundary"}, {"member": "(40-41)[1-210] symmetric tilt boundary"}, {"member": "(31-44) twin boundary"}, {"member": "(40-43)[1-210] symmetric tilt boundary"}, {"member": "Σ19 (32-50)[0001] symmetric tilt boundary"}, {"member": "(32-51) twin boundary"}, {"member": "(32-52) twin boundary"}, {"member": "Σ7 (41-50)[0001] symmetric tilt boundary"}, {"member": "(41-51) twin boundary"}, {"member": "(32-53) twin boundary"}, {"member": "(41-52) twin boundary"}, {"member": "(32-54) twin boundary"}, {"member": "(41-53) twin boundary"}, {"member": "(41-54) twin boundary"}]}]}